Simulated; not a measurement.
{"formula": "MnB2I8", "space_group": "C2/m", "property": "magnetic ground state among collinear orders", "method": {"name": "r²SCAN+U+rVV10 (U = 1.7 eV on Mn)", "program": "dft", "known_error": "On oxides and halides with a U in our tests, it told rightly whether a magnet has a net moment or is an antiferromagnet in 158 of 184, missed measured ordered moments by 0.3 μB on average, and gave an order to 10 of 11 that really have none. Its competing phases and elements may have used any of our builds. Put on one zero, their energies agreed within 0.13 meV per atom in nine of ten, but about one magnetic run in fifty ended in another state."}, "notes": ["The moments are spins alone, and a site's is that within a sphere whose radius is about 0.4 of its atom's shortest bond.", "The values with spin–orbit coupling rest on a further run, with no atom moved and the spins started along c. All the others leave it out.", "In our tests on five chlorides and bromides, the gap in r²SCAN with a U was up to 1.5 eV too narrow."], "caution": "Some of these results are doubtful; see the notes after them.", "values": {"magnetic_order": "antiferromagnetic", "kind_of_order_is_decided_in_this_method": true, "net_moment_μB_per_formula_unit": 0.0, "site_moments_μB": {"Mn": [4.58, -4.58]}, "with_spin_orbit": {"sizes_of_spin_moments_μB": {"Mn": 4.58}}, "without_it_on_the_same_k_points": {"sizes_of_spin_moments_μB": {"Mn": 4.58}}, "list_of_orders": [{"order": "the ground state's order (spins opposed in all of the Mn–Mn pairs at 6.46 Å and all at 7.97 Å)", "energy_meV_per_magnetic_atom": -0.7}, {"order": "spins opposed in all of the Mn–Mn pairs at 6.46 Å and half at 7.97 Å", "energy_meV_per_magnetic_atom": -0.6}, {"order": "spins opposed in none of the Mn–Mn pairs at 6.46 Å and all at 7.97 Å", "energy_meV_per_magnetic_atom": -0.5}, {"order": "spins opposed in none of the Mn–Mn pairs at 6.46 Å and half at 7.97 Å", "energy_meV_per_magnetic_atom": -0.5}, {"order": "parallel spins", "energy_meV_per_magnetic_atom": 0}]}, "structure": {"cell": {"a": 12.339, "b": 10.089, "c": 6.463, "beta": 96.71}, "sites": [["Mn", "2a", 0, 0, 0], ["B", "4i", 0.2018, 0, 0.6567], ["I", "4i", 0.1987, 0, 0.3072], ["I", "4i", 0.3766, 0, 0.7871], ["I", "8j", 0.1137, 0.1815, 0.7635]], "relaxed_in": "r²SCAN+U+rVV10 (U = 1.7 eV on Mn)", "starting_structure": "a guess, made by putting other elements into a known structure and scaling its cell"}, "ground_state": {"method": "r²SCAN+U+rVV10", "program": "dft", "energy_above_hull_meV_per_atom": 52}, "notes_on_the_results": {"notes": ["By their coarse meshes of k-points, the list's energies can be several meV off.", "The lowest orders that were compared lie within 1 meV per magnetic atom of each other, so in this method the crystal would order only below about 10 K, if at all, unless other pairs of spins couple more strongly.", "Spins are opposed in all of the Mn–Mn pairs at 6.46 Å and in all at 7.97 Å. With its spins parallel, the net moment is 5.00 μB per formula unit, which counts the spin outside the spheres too.", "This is the lowest state found from ten collinear starts. The list's distances and energies, per Mn, are from rougher runs with fewer k-points, on the structure relaxed from parallel spins. With the full k-points, and relaxed only where that promised a gain, this state lies 0.7 meV per Mn below parallel spins. Relaxing this order promised next to no gain, so its structure is the one to which the parallel start relaxed. The list leaves out further states, from −0.3 up."]}}